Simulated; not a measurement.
{"formula": "C12H20O4", "space_group": "P2_1", "property": "band gap", "method": {"name": "HSE06, without phonons or spin–orbit coupling, but for the values that name the coupling", "program": "dft", "known_error": "In our tests on crystals of molecules or rare-gas atoms, HSE06's gap was 2 to 4.6 eV narrower than our G₀W₀'s and 3.8 narrower than one measured band gap, though 0.3 above one edge of absorption."}, "notes": ["Coordinates of k are in the reciprocal axes of the conventional cell."], "structure": {"cell": {"a": 10.313, "b": 5.06, "c": 11.112, "beta": 112.23}, "sites": [["C", "2a", 0.0004, 0, 0.1747], ["C", "2a", 0.0396, 0.2245, 0.7944], ["C", "2a", 0.1419, 0.7317, 0.4141], ["C", "2a", 0.1551, 0.0534, 0.251], ["C", "2a", 0.1752, 0.6809, 0.5568], ["C", "2a", 0.1867, 0.0109, 0.394], ["C", "2a", 0.1939, 0.1687, 0.8633], ["C", "2a", 0.3305, 0.7306, 0.6281], ["C", "2a", 0.3676, 0.0118, 0.6021], ["C", "2a", 0.4422, 0.5093, 0.1817], ["C", "2a", 0.4776, 0.5607, 0.3262], ["C", "2a", 0.4893, 0.233, 0.1626], ["H", "2a", 0.0229, 0.5796, 0.1767], ["H", "2a", 0.0105, 0.6891, 0.9835], ["H", "2a", 0.064, 0.6438, 0.7984], ["H", "2a", 0.1159, 0.8193, 0.5922], ["H", "2a", 0.1258, 0.1506, 0.4281], ["H", "2a", 0.1466, 0.4803, 0.5735], ["H", "2a", 0.1833, 0.2535, 0.2322], ["H", "2a", 0.2004, 0.5913, 0.3775], ["H", "2a", 0.2171, 0.9143, 0.2188], ["H", "2a", 0.2222, -0.0204, 0.8329], ["H", "2a", 0.2197, 0.1628, 0.9679], ["H", "2a", 0.2557, 0.3245, 0.8422], ["H", "2a", 0.3062, 0.1499, 0.6363], ["H", "2a", 0.3296, 0.5292, 0.1253], ["H", "2a", 0.392, 0.5937, 0.5932], ["H", "2a", 0.4201, 0.4235, 0.3644], ["H", "2a", 0.4275, 0.0855, 0.1907], ["H", "2a", 0.4503, 0.761, 0.3448], ["H", "2a", 0.4753, 0.1974, 0.0615], ["H", "2a", 0.4958, 0.6544, 0.1436], ["O", "2a", 0.0043, 0.1991, 0.6576], ["O", "2a", 0.0326, 0.5112, 0.9621], ["O", "2a", 0.3322, 0.0496, 0.4659], ["O", "2a", 0.3654, 0.6905, 0.7635]], "relaxed_in": "r²SCAN+rVV10", "starting_structure": "a measured one from the Crystallography Open Database"}, "values": {"band_gap_eV": 6.58, "gap_type": "indirect", "valence_top_at": "Γ", "conduction_bottom_at": "zone-boundary point k = (0.5, 0, −0.5)", "least_direct_gap_eV": 6.67, "least_direct_gap_at": "Γ", "band_gap_with_spin_orbit_eV": 6.58}, "ground_state": {"method": "r²SCAN+rVV10", "program": "dft", "energy_above_hull_meV_per_atom": 148, "band_gap_eV": 5.4, "magnetic_order": "none"}, "notes_on_the_results": {"notes": ["Spin–orbit coupling doesn't change the gap in r²SCAN on this structure, and so is taken not to change HSE06's.", "The remaining notes are on the crystal's structure and ground state.", "Its volume ends 5% smaller than in the measured structure from which it began. The calculation leaves out thermal and zero-point expansion."]}, "run_times": {"this_property": ["HSE06 single point with band energies (72 atoms, 12 k-points, bands at 7 k-points): 81 s on 16 vCPUs (Intel Xeon).", "r²SCAN single point, 2 runs (72 atoms): 22 s (24 k-points) and 29 s (80 k-points) on 16 vCPUs (Intel Xeon).", "r²SCAN single point with band energies, 3 runs (72 atoms, 24 k-points): from 21 s (bands at 11 k-points) to 46 s (bands at 56 k-points) on 16 vCPUs (Intel Xeon), summing to 90 s.", "r²SCAN+SOC single point with band energies (72 atoms, 24 k-points, with a search for the band edges over many further k-points): 4.9 min on 16 vCPUs (Intel Xeon).", "Together these used 2.3 vCPU-hours.", "Of these, the runs added for a study of the band edges with spin–orbit coupling (methods run: r²SCAN, r²SCAN+SOC) used 1.9 vCPU-hours.", "A calculation may also rest on runs that weren't added for it."]}}